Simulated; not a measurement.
{"subject": "A step of wet etching: the Si–N bond of Si(NH₂)₂F–NHSiH₃, attacked in water by water, with no further water molecules", "context": "The cluster is a free molecule that stands for one site of silicon nitride, with no lattice to hold it. The etchant is met in rinses and every aqueous bath. Clusters and etchants are crossed systematically, so this needn't be a workable etch, and one step's rate isn't a film's etch rate.", "cluster_smiles": "N[Si:1](N)(F)[NH:2][SiH3]", "etchant_smiles": "[OH2:3]", "numbered_atoms": "1 is the centre, 2 leaves it, and 3 or an atom like it attacks. Protons on N, O, S and halogens are free to move, so the names are of the starting forms.", "total_charge": 0, "method": {"search": "A learned potential (OrbMol-v2), with a correction for the solvent that we fitted to DFT, searched at random for the complexes, intermediates and saddles, with protons passing directly or by way of the other molecules. It kept only paths on which the named etchant breaks the named bond, though a water may bind the centre too, and which leave the cluster's other bonds whole. So an attack by another of the molecules, on another bond or on a capping group may be faster. Most of that search ran on a quicker network that we taught to copy the potential, which then refined the lowest. All structures are closed shells, so no path by way of radicals, or of the solid's own electrons and holes, was searched.", "structures_and_vibrations": "B3LYP-D4 in PySCF, in a C-PCM continuum of water with SMD's radii (but at least 2 Å for metals), then converged the lowest candidates, followed each saddle downhill to both its ends by relaxations in short steps, and gave the vibrations, by differences of its forces. Its basis is def2-SVP on H to F, and def2-TZVP on heavier atoms without the main groups' f functions, with diffuse functions on N, chalcogens and halogens. Every structure, vibration and energy here is from DFT or beyond. ", "energies": "Final energies are single points by PySCF, in the def2-TZVPD basis with density fitting, in SMD's continuum of water at 25 °C, with SMD18's radii for Br and I and at least 2 Å for each metal. Elements past Kr have def2's scalar-relativistic core potentials, and there is no other relativity, no spin–orbit coupling and no counterpoise correction. The second continuum is C-PCM, with 1.2 times the van der Waals radii (1.32 Å for H, and at least 2.4 Å for metals) and no surface tensions. The values in a vacuum are on the same structures. There most ions with two or more negative charges don't bind their last electrons, which only the basis holds in. CCSD(T) is a composite estimate of its basis limit in a vacuum, with ωB97M-V's solvation energy added: Hartree–Fock in quadruple zeta, MP2's correlation extrapolated from triple and quadruple zeta (both by PySCF), and Psi4's DLPNO-CCSD(T) less its local MP2 in triple zeta, with its normal cut-offs, but for a tight one on pairs and looser ones on triples. The bases are jun-cc-pV(n+d)Z for H, B to F and Al to Cl, cc-pwCVnZ for the d block, and aug-cc-pwCVnZ less its highest diffuse shell for the heavier p block, with core potentials from Cu on. The d block's outer cores and the heavier p block's d shells are correlated, and other cores are frozen. On 14 small reactions of ours, the local approximation was 0.014 eV (0.6% of their mean size) from canonical CCSD(T) on average, and at most 0.04 eV (3%), and bound every complex a little too weakly.", "charges_and_bond_orders": "Charges, Wiberg's bond orders (both in intrinsic atomic orbitals) and frontier levels are ωB97M-V's in SMD. Atoms are numbered by their lines in that point's own structure, and angles are in degrees.", "free_energies": "A free energy adds to each method's energy the zero-point and thermal terms of a rigid rotor and harmonic oscillator, with Grimme's free-rotor entropy for soft modes, at 1 mol/L. Each state is the lowest arrangement that was found for it, with no symmetry number or entropy of conformers, so values are for one bond. Changes of conformer and of hydrogen bonds, the moves of protons away from an intermediate's centre or within the reactants' and products' complexes, and a metal's uptake of water are all taken to be fast.", "barriers_and_rates": "The barrier is the largest rise in free energy along the path, from the separate reactants, their complex, or any intermediate that is reached before that rise's top. B3LYP-D4, with estimated thermal terms, judges which minima off the path are so reached. But where such a minimum seemed deep enough to raise the barrier, and its way in lay within about 30 kJ/mol of that top, ωB97M-V at 25 °C settles it for all methods. Every method's barrier is along the path that is lowest by ωB97M-V, which needn't be its own lowest. Rates are Eyring's, with no tunnelling or recrossing. The continuum is that of pure water at 25 °C at every temperature, which is a rough stand-in for a hot or concentrated bath, and its own entropy is counted in the energy. Bringing molecules together costs a gas's entropy here, so a barrier from the separate reactants probably grows too fast with temperature, by roughly 15 kJ/mol in 100 K, and these rates give no reliable activation energy."}, "known_errors": "These calculations missed their check against measurements, in every method. On 31 measured rates of molecules in water, ωB97M-V's barriers are 13 kJ/mol (17%) off on average, which is over a hundredfold in rate. It orders 49 of 53 clearly different pairs of molecules' rates rightly, but its differences are about as far off as the measured ones are large. Against 19 etch rates of Si, Ge and their compounds, each taken as one site's barrier, it's 27 kJ/mol (30%) off, and orders only 16 of 21 clear pairs rightly, so it doesn't predict selectivities. Its 22 activation energies are 30 kJ/mol (51%) too low on average. No molecule tested an oxidation, fluoride's attack on Si, or any bond of Si or Ge but Si–O, and nothing tested HfO₂, ZrO₂, a low-k film or any III–V compound but AlN. For Si–N bonds, ωB97M-V's barriers are 38 kJ/mol (40%) too low on average against six etch rates of silicon nitride, and they wrongly make it faster than silica in dilute HF. In our own tests, three new searches in place of the one, with an earlier and less thorough way of following them up, moved 102 barriers by 4 kJ/mol (6%) on average, 13 of them by over 10, and by at most 26. Converging and vibrating the structures again in a triple-zeta basis on every atom moved 21 smaller cases' barriers by 1.2 kJ/mol (1.4%) on average, and by at most 4. The forces leave out the grid's response. Adding it, on a finer grid, moved 34 structures' free energies by 0.3 kJ/mol on average (0.4% of a typical barrier), and by at most 3.", "separate_reactants": {"about": "The zero of every level is the cluster alone at 1 mol/L, and the etchant together with its waters at 55.3 mol/L, each in the continuum.", "cluster": {"centre": "Si2", "centre's_charge": 1.85, "centre's_neighbours": [{"atoms": "Si2–N5", "group": "NH(Si), which leaves", "length_ang": 1.715, "bond_order": 0.76, "charge": -1.21, "hydrogen_bonds_accepted": 0}, {"atoms": "Si2–N1", "group": "NH₂", "length_ang": 1.704, "bond_order": 0.82, "charge": -1.06, "hydrogen_bonds_accepted": 0, "angle_from_the_leaving_atom": 121}, {"atoms": "Si2–N3", "group": "NH₂", "length_ang": 1.691, "bond_order": 0.86, "charge": -1.05, "hydrogen_bonds_accepted": 0, "angle_from_the_leaving_atom": 106}, {"atoms": "Si2–F4", "group": "F", "length_ang": 1.635, "bond_order": 0.59, "charge": -0.6, "hydrogen_bonds_accepted": 0, "angle_from_the_leaving_atom": 104}], "highest_filled_eV": -9.524, "lowest_empty_eV": 0.815}, "etchant_with_its_waters": {"molecules": "H₂O", "highest_filled_eV": -11.678}}, "mechanism": "associative: the centre takes a new group, and the bond breaks afterwards", "lowest_path_found": [{"point": "the reactants' complex", "molecules": "Si₂H₈N₃F + H₂O", "free_energy_at_25_C_kJ_per_mol": {"ωB97M-V": 10.2, "PBE0-D3(BJ)": 5.9, "r²SCAN-D4": 6.4, "LC-ωPBE-D3(BJ)": 9.8, "CCSD(T)": 11.1, "ωB97M-V in C-PCM": 11.8}, "energy_without_thermal_terms_by_ωB97M-V_kJ_per_mol": -18.0, "centre": "Si2", "centre's_charge": 1.86, "centre's_neighbours": [{"atoms": "Si2–N5", "group": "NH(Si), which leaves", "length_ang": 1.709, "bond_order": 0.79, "charge": -1.2, "hydrogen_bonds_accepted": 0}, {"atoms": "Si2–N1", "group": "NH₂", "length_ang": 1.721, "bond_order": 0.77, "charge": -1.03, "hydrogen_bonds_accepted": 1, "angle_from_the_leaving_atom": 121}, {"atoms": "Si2–N3", "group": "NH₂", "length_ang": 1.688, "bond_order": 0.87, "charge": -1.05, "hydrogen_bonds_accepted": 0, "angle_from_the_leaving_atom": 108}, {"atoms": "Si2–F4", "group": "F", "length_ang": 1.632, "bond_order": 0.6, "charge": -0.6, "hydrogen_bonds_accepted": 0, "angle_from_the_leaving_atom": 104}]}, {"point": "saddle 1", "what": "Between the two ends of its descents, Si2–O7 forms and H16 moves from O7 to N1.", "unstable_mode_per_cm": "1367i", "that_mode_mostly_changes": ["O7–H16", "N1–H16"], "free_energy_at_25_C_kJ_per_mol": {"ωB97M-V": 87.3, "PBE0-D3(BJ)": 82.2, "r²SCAN-D4": 76.5, "LC-ωPBE-D3(BJ)": 86.1, "CCSD(T)": 96.3, "ωB97M-V in C-PCM": 84.7}, "energy_without_thermal_terms_by_ωB97M-V_kJ_per_mol": 56.2, "centre": "Si2", "centre's_charge": 1.84, "centre's_neighbours": [{"atoms": "Si2–N5", "group": "NH(Si), which leaves", "length_ang": 1.712, "bond_order": 0.79, "charge": -1.19, "hydrogen_bonds_accepted": 0}, {"atoms": "Si2–N1", "group": "NH₃", "length_ang": 1.809, "bond_order": 0.58, "charge": -0.93, "hydrogen_bonds_accepted": 0, "angle_from_the_leaving_atom": 113}, {"atoms": "Si2–N3", "group": "NH₂", "length_ang": 1.7, "bond_order": 0.85, "charge": -1.04, "hydrogen_bonds_accepted": 0, "angle_from_the_leaving_atom": 128}, {"atoms": "Si2–F4", "group": "F", "length_ang": 1.667, "bond_order": 0.55, "charge": -0.63, "hydrogen_bonds_accepted": 0, "angle_from_the_leaving_atom": 98}, {"atoms": "Si2–O7", "group": "OH", "length_ang": 2.169, "bond_order": 0.25, "charge": -0.86, "hydrogen_bonds_accepted": 1, "angle_from_the_leaving_atom": 84}], "other_changing_bonds": [{"atoms": "N1–H16", "length_ang": 1.278, "bond_order": 0.43}, {"atoms": "O7–H16", "length_ang": 1.235, "bond_order": 0.4}]}, {"point": "intermediate 1", "what": "an adduct", "molecules": "Si₂H₁₀N₃OF", "free_energy_at_25_C_kJ_per_mol": {"ωB97M-V": -31.0, "PBE0-D3(BJ)": -28.9, "r²SCAN-D4": -35.7, "LC-ωPBE-D3(BJ)": -30.8, "CCSD(T)": -29.0, "ωB97M-V in C-PCM": -29.8}, "energy_without_thermal_terms_by_ωB97M-V_kJ_per_mol": -78.5, "centre": "Si2", "centre's_charge": 1.81, "centre's_neighbours": [{"atoms": "Si2–N5", "group": "NH(Si), which leaves", "length_ang": 1.741, "bond_order": 0.73, "charge": -1.2, "hydrogen_bonds_accepted": 0}, {"atoms": "Si2–N1", "group": "NH₂", "length_ang": 1.722, "bond_order": 0.8, "charge": -1.05, "hydrogen_bonds_accepted": 0, "angle_from_the_leaving_atom": 124}, {"atoms": "Si2–N3", "group": "NH₃", "length_ang": 2.0, "bond_order": 0.41, "charge": -0.77, "hydrogen_bonds_accepted": 0, "angle_from_the_leaving_atom": 90}, {"atoms": "Si2–F4", "group": "F", "length_ang": 1.724, "bond_order": 0.47, "charge": -0.64, "hydrogen_bonds_accepted": 0, "angle_from_the_leaving_atom": 91}, {"atoms": "Si2–O7", "group": "OH", "length_ang": 1.689, "bond_order": 0.68, "charge": -0.93, "hydrogen_bonds_accepted": 0, "angle_from_the_leaving_atom": 117}]}, {"point": "saddle 2", "what": "Between the two ends of its descents, H17 moves from O7 to N5.", "unstable_mode_per_cm": "1514i", "that_mode_mostly_changes": ["O7–H17", "N5–H17"], "free_energy_at_25_C_kJ_per_mol": {"ωB97M-V": 85.7, "PBE0-D3(BJ)": 77.3, "r²SCAN-D4": 67.6, "LC-ωPBE-D3(BJ)": 83.1, "CCSD(T)": 89.7, "ωB97M-V in C-PCM": 93.0}, "energy_without_thermal_terms_by_ωB97M-V_kJ_per_mol": 47.8, "centre": "Si2", "centre's_charge": 1.81, "centre's_neighbours": [{"atoms": "Si2–N5", "group": "NH₂(Si), which leaves", "length_ang": 1.975, "bond_order": 0.43, "charge": -1.08, "hydrogen_bonds_accepted": 0}, {"atoms": "Si2–N1", "group": "NH₂", "length_ang": 1.706, "bond_order": 0.83, "charge": -1.05, "hydrogen_bonds_accepted": 0, "angle_from_the_leaving_atom": 95}, {"atoms": "Si2–N3", "group": "NH₃", "length_ang": 1.953, "bond_order": 0.45, "charge": -0.76, "hydrogen_bonds_accepted": 0, "angle_from_the_leaving_atom": 173}, {"atoms": "Si2–F4", "group": "F", "length_ang": 1.656, "bond_order": 0.54, "charge": -0.61, "hydrogen_bonds_accepted": 0, "angle_from_the_leaving_atom": 92}, {"atoms": "Si2–O7", "group": "O", "length_ang": 1.636, "bond_order": 0.83, "charge": -1.12, "hydrogen_bonds_accepted": 1, "angle_from_the_leaving_atom": 80}], "other_changing_bonds": [{"atoms": "N5–H17", "length_ang": 1.262, "bond_order": 0.45}, {"atoms": "O7–H17", "length_ang": 1.291, "bond_order": 0.36}]}, {"point": "intermediate 2", "what": "an adduct", "molecules": "Si₂H₁₀N₃OF", "free_energy_at_25_C_kJ_per_mol": {"ωB97M-V": 33.7, "PBE0-D3(BJ)": 35.9, "r²SCAN-D4": 27.2, "LC-ωPBE-D3(BJ)": 35.9, "CCSD(T)": 36.5, "ωB97M-V in C-PCM": 50.4}, "energy_without_thermal_terms_by_ωB97M-V_kJ_per_mol": -17.7, "centre": "Si2", "centre's_charge": 1.78, "centre's_neighbours": [{"atoms": "Si2–N5", "group": "NH₂(Si), which leaves", "length_ang": 2.05, "bond_order": 0.37, "charge": -0.94, "hydrogen_bonds_accepted": 0}, {"atoms": "Si2–N1", "group": "NH₃", "length_ang": 1.994, "bond_order": 0.41, "charge": -0.76, "hydrogen_bonds_accepted": 0, "angle_from_the_leaving_atom": 170}, {"atoms": "Si2–N3", "group": "NH₂", "length_ang": 1.723, "bond_order": 0.8, "charge": -1.06, "hydrogen_bonds_accepted": 0, "angle_from_the_leaving_atom": 89}, {"atoms": "Si2–F4", "group": "F", "length_ang": 1.666, "bond_order": 0.53, "charge": -0.63, "hydrogen_bonds_accepted": 0, "angle_from_the_leaving_atom": 85}, {"atoms": "Si2–O7", "group": "O", "length_ang": 1.58, "bond_order": 1.03, "charge": -1.23, "hydrogen_bonds_accepted": 0, "angle_from_the_leaving_atom": 93}]}, {"point": "saddle 3", "what": "Between the two ends of its descents, Si2–N5 breaks.", "unstable_mode_per_cm": "133i", "that_mode_mostly_changes": ["Si2–N5"], "free_energy_at_25_C_kJ_per_mol": {"ωB97M-V": 38.8, "PBE0-D3(BJ)": 41.4, "r²SCAN-D4": 32.5, "LC-ωPBE-D3(BJ)": 43.4, "CCSD(T)": 43.6, "ωB97M-V in C-PCM": 55.2}, "energy_without_thermal_terms_by_ωB97M-V_kJ_per_mol": -6.6, "centre": "Si2", "centre's_charge": 1.8, "centre's_neighbours": [{"atoms": "Si2–N5", "group": "NH₂(Si), which leaves", "length_ang": 2.454, "bond_order": 0.19, "charge": -0.97, "hydrogen_bonds_accepted": 0}, {"atoms": "Si2–N1", "group": "NH₂", "length_ang": 1.712, "bond_order": 0.81, "charge": -1.06, "hydrogen_bonds_accepted": 0, "angle_from_the_leaving_atom": 84}, {"atoms": "Si2–N3", "group": "NH₃", "length_ang": 1.927, "bond_order": 0.45, "charge": -0.77, "hydrogen_bonds_accepted": 0, "angle_from_the_leaving_atom": 170}, {"atoms": "Si2–F4", "group": "F", "length_ang": 1.644, "bond_order": 0.56, "charge": -0.61, "hydrogen_bonds_accepted": 0, "angle_from_the_leaving_atom": 81}, {"atoms": "Si2–O7", "group": "O", "length_ang": 1.565, "bond_order": 1.12, "charge": -1.22, "hydrogen_bonds_accepted": 0, "angle_from_the_leaving_atom": 88}]}, {"point": "the products' complex", "molecules": "SiH₅N₂OF + SiH₅N", "free_energy_at_25_C_kJ_per_mol": {"ωB97M-V": -21.7, "PBE0-D3(BJ)": -24.5, "r²SCAN-D4": -28.7, "LC-ωPBE-D3(BJ)": -20.1, "CCSD(T)": -19.9, "ωB97M-V in C-PCM": -24.0}, "energy_without_thermal_terms_by_ωB97M-V_kJ_per_mol": -52.3, "centre": "Si2", "centre's_charge": 1.89, "centre's_neighbours": [{"atoms": "Si2–N5", "group": "NH₂(Si), which leaves", "length_ang": 3.759, "bond_order": 0, "charge": -1.0, "hydrogen_bonds_accepted": 1}, {"atoms": "Si2–N1", "group": "NH₂", "length_ang": 1.691, "bond_order": 0.84, "charge": -1.07, "hydrogen_bonds_accepted": 0}, {"atoms": "Si2–N3", "group": "NH₂", "length_ang": 1.697, "bond_order": 0.83, "charge": -1.07, "hydrogen_bonds_accepted": 0}, {"atoms": "Si2–F4", "group": "F", "length_ang": 1.631, "bond_order": 0.59, "charge": -0.6, "hydrogen_bonds_accepted": 0}, {"atoms": "Si2–O7", "group": "OH", "length_ang": 1.635, "bond_order": 0.77, "charge": -0.95, "hydrogen_bonds_accepted": 0}]}], "net_reaction": {"about": "That bond's reaction with the neutral reagent, between separate molecules in the continuum with no explicit water, each at 1 mol/L but for water, which is pure. Against eight measured equilibria, ωB97M-V's net reactions are 28 kJ/mol (109%) too favourable for the four in which HF replaces a borate's OH, and 6 (47%) off on average for the rest.", "smiles": "N[Si](N)(F)N[SiH3] + O >> N[SiH3] + N[Si](N)(O)F", "free_energy_at_25_C_kJ_per_mol": {"ωB97M-V": -39.7, "PBE0-D3(BJ)": -36.4, "r²SCAN-D4": -41.8, "LC-ωPBE-D3(BJ)": -35.8, "CCSD(T)": -38.2, "ωB97M-V in C-PCM": -43.9}, "energy_without_thermal_terms_by_ωB97M-V_kJ_per_mol": -24.5}, "other_saddles_or_held_points": {"about": "These are the structures' own B3LYP-D4 energies, with no thermal terms, above the reactants' complex. None is on the paths above.", "list": [{"between": ["the products' complex", "an adduct"], "is_a_saddle": true, "energy_kJ_per_mol": 10.0, "changing_bonds_ang": ["Si–N 2.44"]}, {"between": ["the reactants' complex", "a side reaction's product"], "is_a_saddle": true, "energy_kJ_per_mol": 65.0, "changing_bonds_ang": ["N–H 1.21", "Si–O 1.98", "O–H 1.31"]}, {"between": ["intermediate 1", "an adduct"], "is_a_saddle": true, "energy_kJ_per_mol": 90.2, "changing_bonds_ang": ["N–H 1.31", "N–H 1.31"]}, {"between": ["the products' complex", "intermediate 1"], "is_a_saddle": true, "energy_kJ_per_mol": 99.0, "changing_bonds_ang": ["N–H 1.30", "Si–N 2.04", "N–H 1.31"]}]}, "starts_in_the_search": 15951, "series": ["Si–NHSiH₃, with NH₂ or F on the centre, in which what changes is the number of F groups on the centre", "Si(NH₂)₂F–NHSiH₃ with each etchant"], "structures_ang": {"the separate cluster": ["N 1.978 -0.869 -0.623", "Si 0.960 0.347 0.002", "N 0.680 -0.005 1.632", "F 1.819 1.703 -0.305", "N -0.572 0.676 -0.695", "Si -2.114 -0.007 -0.296", "H 1.685 -1.843 -0.571", "H 2.507 -0.700 -1.476", "H 1.382 -0.459 2.212", "H -0.009 0.494 2.191", "H -0.570 1.290 -1.511", "H -3.070 0.368 -1.366", "H -2.635 0.493 1.004", "H -2.042 -1.488 -0.196"], "the reactants' complex": ["N 0.289 1.374 0.848", "Si 0.194 0.254 -0.455", "N 0.953 -1.164 0.059", "F 0.945 1.075 -1.648", "N -1.317 -0.178 -1.129", "Si -2.387 -1.463 -0.664", "O 3.024 1.604 1.654", "H 2.080 1.530 1.363", "H 0.044 2.343 0.640", "H 0.913 -2.029 -0.476", "H -0.177 1.100 1.715", "H -1.672 0.438 -1.861", "H -3.719 -1.186 -1.255", "H -1.923 -2.792 -1.144", "H -2.503 -1.542 0.814", "H 3.514 1.787 0.838", "H 1.742 -1.151 0.701"], "saddle 1": ["N -1.075 -1.682 0.077", "Si 0.178 -0.604 -0.658", "N -0.306 0.098 -2.129", "F 1.189 -1.760 -1.305", "N 1.261 0.041 0.500", "Si 1.076 1.375 1.587", "O -1.289 0.641 0.343", "H -1.613 -2.251 -0.580", "H -0.765 -2.277 0.849", "H -0.821 0.970 -2.196", "H 0.186 -0.133 -2.988", "H 2.193 -0.374 0.483", "H 0.662 2.639 0.931", "H 2.436 1.603 2.155", "H 0.173 1.114 2.736", "H -1.586 -0.556 0.402", "H -1.900 1.155 -0.206"], "intermediate 1": ["N 0.990 -0.195 -1.818", "Si -0.074 0.332 -0.571", "N -1.321 -1.152 -1.062", "F 0.954 1.655 -0.164", "N -0.016 -0.256 1.067", "Si 0.890 0.427 2.365", "O -1.359 1.348 -0.980", "H 0.913 -1.088 -2.295", "H 1.925 0.194 -1.894", "H -2.181 -1.123 -0.506", "H -1.611 -1.089 -2.043", "H -0.534 -1.099 1.308", "H 2.355 0.469 2.114", "H 0.664 -0.434 3.558", "H 0.470 1.808 2.725", "H -0.916 -2.084 -0.933", "H -1.150 2.287 -0.871"], "saddle 2": ["N -1.319 1.288 -0.114", "Si -0.567 -0.240 -0.020", "N -2.191 -1.056 0.693", "F 0.176 -0.585 1.419", "N 1.136 0.364 -0.818", "Si 2.677 0.326 -0.004", "O -0.384 -1.384 -1.176", "H -0.840 2.119 -0.446", "H 1.029 1.160 -1.453", "H -2.958 -1.048 0.013", "H -2.023 -2.040 0.925", "H -2.545 -0.610 1.547", "H 3.753 0.747 -0.940", "H 2.720 1.229 1.176", "H 2.946 -1.061 0.445", "H -2.291 1.469 0.121", "H 0.680 -0.677 -1.367"], "intermediate 2": ["N -1.778 1.684 -0.720", "Si -0.345 0.443 -0.102", "N 0.825 1.676 -0.386", "F -0.700 -0.461 -1.455", "N 1.187 -0.888 0.183", "Si 0.628 -2.427 0.916", "O -1.072 0.037 1.241", "H -1.910 2.466 -0.073", "H -1.631 2.085 -1.652", "H 0.565 2.652 -0.500", "H 1.797 1.590 -0.106", "H 1.878 -0.453 0.806", "H -0.638 -2.847 0.289", "H 1.667 -3.450 0.636", "H 0.511 -2.243 2.374", "H -2.672 1.185 -0.751", "H 1.687 -1.049 -0.700"], "saddle 3": ["N -0.314 -1.359 0.388", "Si 0.260 -0.397 -0.907", "N 1.531 -1.717 -1.503", "F 1.481 0.602 -0.447", "N -1.058 1.371 0.171", "Si -0.722 1.854 1.825", "O -0.455 -0.038 -2.252", "H -1.168 -1.131 0.887", "H -0.160 -2.365 0.379", "H 2.172 -2.052 -0.775", "H 1.068 -2.544 -1.897", "H -0.866 2.100 -0.520", "H -1.101 0.727 2.707", "H -1.483 3.061 2.244", "H 0.724 2.144 1.942", "H -2.025 1.074 0.011", "H 2.114 -1.331 -2.253"], "the products' complex": ["N 1.429 0.178 -1.824", "Si -0.102 -0.536 -1.752", "N -1.271 0.695 -1.749", "F -0.498 -1.439 -3.051", "N 0.475 -0.729 1.958", "Si -0.366 0.776 2.249", "O -0.111 -1.666 -0.571", "H 2.269 -0.332 -1.560", "H 1.635 0.959 -2.442", "H -2.251 0.491 -1.936", "H -1.172 1.497 -1.132", "H 0.221 -1.498 2.584", "H -1.818 0.502 2.142", "H -0.091 1.382 3.579", "H 0.056 1.730 1.197", "H 1.496 -0.662 1.952", "H 0.100 -1.349 0.358"]}, "run_times": ["search by a learned potential (OrbMol-v2) plus a model of solvation, 2 runs (14 to 17 atoms): 185 to 1,006 s each on 16 vCPUs (AMD EPYC).", "convergence of saddles, with the descents to their ends, by B3LYP-D4 in C-PCM water, in PySCF, 6 runs (17 atoms): 252 to 879 s each on 4 vCPUs (Intel Xeon).", "relaxation of the lowest candidates by B3LYP-D4 in C-PCM water, in PySCF, 8 runs (3 to 17 atoms): 17 to 292 s each on 4 vCPUs (AMD EPYC, Intel Xeon).", "vibrations by B3LYP-D4 in C-PCM water, in PySCF, 8 runs (14 to 17 atoms): 147 to 239 s each on 16 vCPUs (AMD EPYC, Intel Xeon).", "def2-TZVPD single points in PySCF, in four functionals in SMD water, and in ωB97M-V also in C-PCM and a vacuum, 13 runs (3 to 17 atoms): 18 to 401 s each on 4 vCPUs (AMD EPYC, Intel Xeon).", "search by a learned potential (OrbMol-v2) plus a model of solvation, 3 runs (3 to 10 atoms): 10 to 41 s each on 4 vCPUs (AMD EPYC).", "vibrations by B3LYP-D4 in C-PCM water, in PySCF, 3 runs (3 to 10 atoms): 7 to 106 s each on 4 vCPUs (AMD EPYC)."]}